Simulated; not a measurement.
{"formula": "Ce12Pt7In", "space_group": "I4/mcm", "property": "a calculation that gave no result", "of": {"calculation": "relaxation and ground state"}, "method": {"name": "r²SCAN", "program": "dft"}, "structure": {"cell": {"a": 12.102, "c": 14.542}, "sites": [["Ce", "8g", 0, 0.5, 0.1392], ["Ce", "8h", 0.1753, 0.6753, 0], ["Ce", "32m", 0.0711, 0.2082, 0.1422], ["Pt", "4a", 0, 0, 0.25], ["Pt", "8h", 0.3755, 0.8755, 0], ["Pt", "16l", 0.175, 0.675, 0.1957], ["In", "4c", 0, 0, 0]], "relaxed_in": null, "starting_structure": "a measured one from the Crystallography Open Database"}, "notes_on_the_results": {"notes": ["It was stopped before it finished."]}, "run_times": {"relaxation_and_ground_state": ["The learned potential PET-MAD, first guess at the structure, which DFT may not use (40 atoms): 14 s on 4 vCPUs (AMD EPYC).", "r²SCAN single point, 5 runs (40 atoms, spin-polarised): from 11 min (75 k-points, light settings) to 65 min (16 k-points) on 16 vCPUs, summing to 2.1 h.", "r²SCAN single point, 7 runs (40 atoms, spin-polarised): from 9.8 min to 2.4 h (both of those: 75 k-points, light settings) on 32 vCPUs (Intel Xeon), summing to 11 h.", "r²SCAN relaxation, with its SCF unconverged, 2 runs (40 atoms, spin-polarised): 12 min (75 k-points) and 37 min (96 k-points) on 16 vCPUs.", "r²SCAN relaxation (40 atoms, 75 k-points, spin-polarised, 8 steps): 3.3 h on 32 vCPUs (Intel Xeon).", "r²SCAN single point, with its SCF unconverged, 8 runs (spin-polarised): from 11 min to 73 min (both of those: 40 atoms, 75 k-points, light settings) on 16 vCPUs, summing to 4.3 h.", "r²SCAN single point (40 atoms, 75 k-points, light settings): 30 s on 16 vCPUs (Intel Xeon).", "r²SCAN single point, out of memory, 2 runs (spin-polarised, light settings): 2 s (40 atoms, 75 k-points) and 3 s (80 atoms, 32 k-points) on 16 vCPUs (Intel Xeon).", "Together these used 580 vCPU-hours."]}}